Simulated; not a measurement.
{"formula": "MgCr2B6", "space_group": "Immm", "property": "relaxed structure and formation energy", "method": {"name": "r²SCAN", "program": "dft", "known_error": "On magnetic metals in our tests, it missed measured formation enthalpies by 0.08 eV per atom and volumes by 2% on average. Its competing phases and elements may have used any of our builds. Put on one zero, their energies agreed within 0.13 meV per atom in nine of ten, but about one magnetic run in fifty ended in another state."}, "notes": ["A learned potential took the relaxation's first steps, and DFT finished it. No distortion of lower symmetry was looked for, except any that an order of spins or orbitals brings, so the crystal may be unstable against one.", "In our tests the cohesive energies of 22 transition metals missed by 0.4 eV per atom on average, and a compound carries its elements' errors in proportion.", "The states at the Fermi level are averaged over about 0.1 eV.", "A label such as B1 counts that element's sites, in the structure's order.", "Our list of phases has no other structure of this formula, so none was compared.", "r²SCAN puts the magnetic metals Cr, Fe and Co too low in energy beside many of their compounds, so one that has been made can seem unstable, most of all where that element is among its competing phases. In our tests, the formation energies of CoSb, Co₂P, Zr₂Co, HfCo₂, FeGe, FeSi and Cr₃Si lay about 0.1 to 0.2 eV per atom above measured ones, but those of Pt's alloys with Cr or Fe (CrPt₃, FePt, FePt₃ and Fe₃Pt) lay about as far below."], "caution": "Some of these results are doubtful; see the notes after them.", "values": {"formation_energy_eV_per_atom": -0.238, "energy_above_hull_meV_per_atom": 71, "cohesive_energy_eV_per_atom": 5.33, "band_gap_eV": 0.0, "states_at_fermi_level_per_eV_per_atom": 0.37, "unenhanced_sommerfeld_coefficient_mJ_per_K2_per_mol_of_atoms": 0.86, "density_g_per_cm3": 3.99, "volume_Å3_per_atom": 8.94, "magnetic_order": "antiferromagnetic", "kind_of_order_is_decided_in_this_method": true, "net_moment_μB_per_formula_unit": 0.0, "dimensions_of_bonding": 3, "is_polar": false, "nearest_neighbours_Å": {"B–B": 1.72, "Cr–B": 2.1, "Mg–B": 2.79}, "neighbours": {"Mg": "16 B (8 at 2.79, 4 at 2.86 and 4 at 2.93 Å), 2 Mg at 2.98 Å and 4 Cr at 3.10 Å", "Cr": "10 B (2 at 2.10, 4 at 2.18 and 4 at 2.19 Å), 3 Cr (1 at 2.64 and 2 at 2.98 Å) and 2 Mg at 3.10 Å", "B1": "3 B (2 at 1.72 and 1 at 1.80 Å), 4 Cr at 2.18 Å and 2 Mg at 2.86 Å", "B2": "3 B (1 at 1.72 and 2 at 1.74 Å), 3 Cr (1 at 2.10 and 2 at 2.19 Å) and 3 Mg (2 at 2.79 and 1 at 2.93 Å)"}, "lowest_mixture_of_other_formulas": [{"formula": "MgCrB4", "space_group": "Pbam", "share_of_atoms": 0.667, "formation_energy_eV_per_atom": -0.288, "structure_is_from": "OQMD"}, {"formula": "CrB2", "space_group": "P6/mmm", "share_of_atoms": 0.333, "formation_energy_eV_per_atom": -0.351, "structure_is_from": "the Materials Project"}], "energy_above_that_mixture_meV_per_atom": 71}, "structure": {"cell": {"a": 2.976, "b": 6.695, "c": 8.073}, "sites": [["Mg", "2a", 0, 0, 0], ["Cr", "4j", 0.5, 0, 0.3364], ["B", "4h", 0, 0.1344, 0.5], ["B", "8l", 0, 0.2377, 0.3052]], "relaxed_in": "r²SCAN", "before_relaxation": {"source": "a calculated one, made by putting other elements into a structure from the Materials Project or the Crystallography Open Database and relaxing it with the learned potential PET-OMat", "space_group": "Immm", "cell": {"a": 2.928, "b": 6.649, "c": 8.173}, "sites": [["Mg", "2a", 0, 0, 0], ["Cr", "4j", 0.5, 0, 0.338], ["B", "4h", 0, 0.1384, 0.5], ["B", "8l", 0, 0.2409, 0.3072]]}}, "notes_on_the_results": {"notes": ["The hull is built from a list of measured and predicted phases of these elements, in the same method. Most of those were relaxed by a learned potential and then loosely by DFT, which in a few left the potential's cell as it was. Where a further search of such a phase's structure and magnetic order ended lower and lowers the hull, that result counts.", "The formation energy is relative to hcp Mg, antiferromagnetic bcc Cr and α-rhombohedral B.", "DFT often gives a metal weak moments that the real one lacks, so this one's may not be real."]}, "run_times": {"relaxation_and_ground_state": ["r²SCAN single point, 25 runs: from 4 s (9 atoms, 135 k-points, spin-polarised) to 56 s (18 atoms, 540 k-points, spin-polarised) on 4 vCPUs, summing to 8.4 min.", "r²SCAN relaxation, 5 runs: from 11 s (9 atoms, 432 k-points, 7 steps) to 52 s (9 atoms, 432 k-points, spin-polarised, 9 steps) on 4 vCPUs (Intel Xeon), summing to 2.5 min.", "r²SCAN relaxation (18 atoms, 245 k-points, spin-polarised, 9 steps): 17 s on 16 vCPUs (AMD EPYC).", "r²SCAN single point with band energies (18 atoms, 504 k-points, bands at 375 k-points, spin-polarised): 25 s on 16 vCPUs (AMD EPYC).", "Together these used 55 vCPU-minutes."]}}